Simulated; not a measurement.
{"formula": "RbSrBrCl2", "space_group": "P4/mbm", "property": "relaxed structure and formation energy", "method": {"name": "r²SCAN+rVV10", "program": "dft"}, "notes": ["A learned potential took the relaxation's first steps, and DFT finished it. No distortion of lower symmetry was looked for, except any that an order of spins or orbitals brings, so the crystal may be unstable against one.", "The hull is built from a list of measured and predicted phases of these elements, in the same method. Most of those were relaxed by a learned potential and then loosely by DFT, which in a few left the potential's cell as it was.", "The formation energy is relative to bcc Rb, fcc Sr (ferromagnetic in r²SCAN+rVV10, unlike the real metal; the moments lower that metal by about 8 meV per Sr atom), solid Br₂ and Cl₂ molecules.", "Our list of phases has no other structure of this formula, so none was compared.", "The gap of a halide in r²SCAN+rVV10 is typically 25 to 35% too narrow, by our tests."], "structure": {"cell": {"a": 7.603, "c": 5.977}, "sites": [["Rb", "2c", 0, 0.5, 0.5], ["Sr", "2a", 0, 0, 0], ["Br", "2b", 0, 0, 0.5], ["Cl", "4g", 0.1663, 0.6663, 0]], "relaxed_in": "r²SCAN+rVV10", "before_relaxation": {"source": "a calculated one, made by putting other elements into a structure from the Materials Project or the Crystallography Open Database and relaxing it with the learned potential PET-OMat", "space_group": "P4/mbm", "cell": {"a": 7.768, "c": 6.075}, "sites": [["Rb", "2c", 0, 0.5, 0.5], ["Sr", "2a", 0, 0, 0], ["Br", "2b", 0, 0, 0.5], ["Cl", "4g", 0.171, 0.671, 0]]}}, "values": {"formation_energy_eV_per_atom": -2.507, "energy_above_hull_meV_per_atom": 55, "cohesive_energy_eV_per_atom": 3.88, "band_gap_eV": 5.29, "gap_is_direct": true, "least_direct_gap_eV": 5.29, "density_g_per_cm3": 3.11, "volume_Å3_per_atom": 34.55, "magnetic_order": "none", "dimensions_of_bonding": 3, "is_polar": false, "nearest_neighbours_Å": {"Sr–Cl": 2.83, "Sr–Br": 2.99, "Rb–Cl": 3.48}, "neighbours": {"Rb": "4 Cl at 3.48 Å and 4 Br at 3.80 Å", "Sr": "4 Cl at 2.83 Å and 2 Br at 2.99 Å [SrCl₄Br₂ octahedron]", "Br": "2 Sr at 2.99 Å (180° apart) and 4 Rb at 3.80 Å", "Cl": "2 Sr at 2.83 Å (143° apart) and 2 Rb at 3.48 Å"}, "lowest_mixture_of_other_formulas": [{"formula": "RbSr2Cl5", "space_group": "P2_1/c", "share_of_atoms": 0.533, "formation_energy_eV_per_atom": -2.795, "structure_is_from": "the Materials Project"}, {"formula": "RbBr", "space_group": "Pm-3m", "share_of_atoms": 0.267, "formation_energy_eV_per_atom": -1.985, "structure_is_from": "the Materials Project"}, {"formula": "SrBrCl", "space_group": "Pnma", "share_of_atoms": 0.2, "formation_energy_eV_per_atom": -2.713, "structure_is_from": "our own calculations"}], "energy_above_that_mixture_meV_per_atom": 55}, "notes_on_the_results": {"notes": ["Through its 2 Br and 4 Cl, Sr shares corners with 6 Sr (Sr–Cl/Br–Sr 143 to 180°). That count leaves out Rb.", "The RbBr in the mixture lies 3 meV per atom below its usual form, which is in space group Fm-3m (COD 9009737).", "No moments survive from a start with parallel spins.", "The band gap is direct, at Γ."], "on_the_method": {"known_error": "On compounds with a large volume per atom in our tests, it missed measured formation enthalpies by 0.06 eV per atom and volumes by 1.7% on average. Its competing phases and elements may have used any of our builds. Put on one zero, their energies agreed within 0.13 meV per atom in nine of ten, but about one magnetic run in fifty ended in another state."}}, "run_times": {"relaxation_and_ground_state": ["The learned potential PET-MAD, first guess at the structure, which DFT may not use (10 atoms): 8 s on 4 vCPUs (Intel Xeon).", "r²SCAN+rVV10 single point, 2 runs (10 atoms): 16 s (175 k-points) and 17 s (36 k-points, spin-polarised) on 4 vCPUs (Intel Xeon).", "r²SCAN+rVV10 relaxation (10 atoms, 36 k-points, 6 steps): 25 s on 4 vCPUs (Intel Xeon).", "r²SCAN+rVV10 single point with band energies, 2 runs (10 atoms, 36 k-points): 7 s (bands at 3 k-points) and 18 s (bands at 35 k-points) on 4 vCPUs (Intel Xeon).", "Together these used 6.1 vCPU-minutes."]}}